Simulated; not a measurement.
{"formula": "RbPaN2", "space_group": "R-3m", "property": "band gap", "method": {"name": "HSE06, without phonons or spin–orbit coupling, but for the values that name the coupling", "program": "dft", "known_error": "In our three tests on gaps that end in an empty f level, HSE06 without spin–orbit coupling lay 0 to 1.1 eV above the measured optical gap."}, "notes": ["The change that spin–orbit coupling makes to the gap is from HSE06 made self-consistent with it.", "Coordinates of k are in the reciprocal axes of the conventional cell.", "The remaining notes are on the crystal's structure and ground state.", "Few compounds of Pa have been made, so a missing competing phase is likelier than usual."], "structure": {"cell": {"a": 3.608, "c": 20.133}, "sites": [["Rb", "3a", 0, 0, 0], ["Pa", "3b", 0, 0, 0.5], ["N", "6c", 0, 0, 0.2176]], "relaxed_in": "r²SCAN", "starting_structure": "a calculated one from the Alexandria database"}, "values": {"band_gap_eV": 3.09, "gap_type": "indirect", "valence_top_at": "zone-boundary point k = (0, 0.5, 1)", "conduction_bottom_at": "zone-boundary point k = (0, 0, 1.5)", "least_direct_gap_eV": 3.31, "least_direct_gap_at": "zone-boundary point k = (0, 0.5, 1)", "band_gap_with_spin_orbit_eV": 2.72, "least_direct_gap_with_spin_orbit_eV": 2.91}, "ground_state": {"method": "r²SCAN", "program": "dft", "energy_above_hull_meV_per_atom": 0, "band_gap_eV": 2.01, "band_gap_with_spin_orbit_eV": 1.69, "magnetic_order": "none"}, "run_times": {"this_property": ["HSE06 single point with band energies, 2 runs (4 atoms): 6 s (49 k-points, bands at 2 k-points) and 66 s (196 k-points, bands at 3 k-points) on 16 vCPUs.", "HSE06+SOC single point with band energies (4 atoms, 49 k-points, bands at 2 k-points): 27 s on 16 vCPUs (AMD EPYC).", "Together these used 26 vCPU-minutes."]}}